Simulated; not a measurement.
{"formula": "Y2Zr2N3", "space_group": "C2/m", "property": "shifts of the vibrations at Γ with pressure", "method": {"name": "harmonic modes at Γ, from force constants by perturbation theory in r²SCAN, in cells with 2% less and more volume, with the shape and atoms relaxed", "program": "The DFT code, with our own scripts for the modes and their slopes", "known_error": "In our only test on a metal, Sb, the slope was nearly twice the measured one, while in 14 insulators without moments, half of 62 measured slopes, all under 10 cm⁻¹ per GPa, were met within 0.4."}, "notes": ["A Grüneisen parameter is −d ln ν/d ln V, and a slope is that times the frequency over the bulk modulus, both at zero pressure and 0 K.", "In our tests, two codes' Grüneisen parameters differed by up to 0.15 for lines above 170 cm⁻¹, and mostly by up to 0.4 for those from 90 to 150, and none under 90 was compared. For a line near 90 cm⁻¹ that pressure softens fast, they were −5.9 and −4.4.", "In our tests on 20 non-magnetic metals in r²SCAN, 1.5 times the k-points along each axis changed the highest line's Grüneisen parameter by 3% or less in 18, and by 10 and 14% in the other two.", "The cell's angles change too, so the axes' changes needn't add up to the volume's.", "The k-points can move a metal's low modes far: in our tests a denser mesh raised one by half in one metal, and made a large imaginary one real in another."], "caution": "Some of these results are doubtful; see the notes after them.", "values": {"highest_mode_slope_cm-1_per_GPa": 4.5, "highest_mode_gruneisen_parameter": 1.33, "least_gruneisen_parameter_of_modes_from_50_cm-1": 0.66, "modes": [{"frequency_cm-1": 141, "symmetry": "Ag", "allowed_in": "Raman", "gruneisen_parameter": 0.8, "slope_cm-1_per_GPa": 0.8, "kinetic_energy_and_motion": "Zr 57%, Y 42%"}, {"frequency_cm-1": 158, "symmetry": "Bg", "allowed_in": "Raman", "gruneisen_parameter": 1.9, "slope_cm-1_per_GPa": 2.0, "kinetic_energy_and_motion": "Y 89%"}, {"frequency_cm-1": 172, "symmetry": "Ag", "allowed_in": "Raman", "gruneisen_parameter": 1.8, "slope_cm-1_per_GPa": 2.0, "kinetic_energy_and_motion": "Y 73%, Zr 26%"}, {"frequency_cm-1": 183, "symmetry": "Au", "allowed_in": "infrared", "gruneisen_parameter": 1.51, "slope_cm-1_per_GPa": 1.8, "kinetic_energy_and_motion": "Y 51%, Zr 49%"}, {"frequency_cm-1": 192, "symmetry": "Bg", "allowed_in": "Raman", "gruneisen_parameter": 0.66, "slope_cm-1_per_GPa": 0.8, "kinetic_energy_and_motion": "Zr 88%"}, {"frequency_cm-1": 195, "symmetry": "Bu", "allowed_in": "infrared", "gruneisen_parameter": 1.32, "slope_cm-1_per_GPa": 1.6, "kinetic_energy_and_motion": "Y 51%, Zr 49%"}, {"frequency_cm-1": 218, "symmetry": "Ag", "allowed_in": "Raman", "gruneisen_parameter": 1.4, "slope_cm-1_per_GPa": 1.9, "kinetic_energy_and_motion": "Y 59%, Zr 41%"}, {"frequency_cm-1": 244, "symmetry": "Bu", "allowed_in": "infrared", "gruneisen_parameter": 1.55, "slope_cm-1_per_GPa": 2.4, "kinetic_energy_and_motion": "Y 55%, Zr 41%"}, {"frequency_cm-1": 260, "symmetry": "Ag", "allowed_in": "Raman", "gruneisen_parameter": 1.29, "slope_cm-1_per_GPa": 2.1, "kinetic_energy_and_motion": "Zr 71%, Y 25%"}, {"frequency_cm-1": 374, "symmetry": "Bu", "allowed_in": "infrared", "gruneisen_parameter": 1.78, "slope_cm-1_per_GPa": 4.3, "kinetic_energy_and_motion": "N 91%; stretches Zr–N"}, {"frequency_cm-1": 382, "symmetry": "Bu", "allowed_in": "infrared", "gruneisen_parameter": 1.75, "slope_cm-1_per_GPa": 4.3, "kinetic_energy_and_motion": "N 87%; stretches Zr–N"}, {"frequency_cm-1": 415, "symmetry": "Ag", "allowed_in": "Raman", "gruneisen_parameter": 1.32, "slope_cm-1_per_GPa": 3.5, "kinetic_energy_and_motion": "N 97%; stretches Zr–N"}, {"frequency_cm-1": 417, "symmetry": "Au", "allowed_in": "infrared", "gruneisen_parameter": 1.45, "slope_cm-1_per_GPa": 3.9, "kinetic_energy_and_motion": "N 98%"}, {"frequency_cm-1": 436, "symmetry": "Au", "allowed_in": "infrared", "gruneisen_parameter": 1.79, "slope_cm-1_per_GPa": 5.0, "kinetic_energy_and_motion": "N 92%; stretches Zr–N"}, {"frequency_cm-1": 445, "symmetry": "Bu", "allowed_in": "infrared", "gruneisen_parameter": 1.6, "slope_cm-1_per_GPa": 4.5, "kinetic_energy_and_motion": "N 97%"}, {"frequency_cm-1": 449, "symmetry": "Bg", "allowed_in": "Raman", "gruneisen_parameter": 1.64, "slope_cm-1_per_GPa": 4.7, "kinetic_energy_and_motion": "N 99%; stretches Zr–N"}, {"frequency_cm-1": 495, "symmetry": "Ag", "allowed_in": "Raman", "gruneisen_parameter": 1.33, "slope_cm-1_per_GPa": 4.2, "kinetic_energy_and_motion": "N 98%; stretches Zr–N"}, {"frequency_cm-1": 526, "symmetry": "Bu", "allowed_in": "infrared", "gruneisen_parameter": 1.33, "slope_cm-1_per_GPa": 4.5, "kinetic_energy_and_motion": "N 99%; stretches Zr–N"}], "bulk_modulus_GPa": 156, "percent_change_of_axes_for_1_percent_of_volume": {"a": 0.4, "b": 0.34, "c": 0.32}}, "structure": {"cell": {"a": 11.471, "b": 3.399, "c": 5.756, "beta": 105.05}, "sites": [["Y", "4i", 0.3799, 0, 0.1436], ["Zr", "4i", 0.1407, 0, 0.3518], ["N", "2a", 0, 0, 0], ["N", "4i", 0.2511, 0, 0.742]], "relaxed_in": "r²SCAN", "starting_structure": "a calculated one from the Alexandria database"}, "ground_state": {"method": "r²SCAN", "program": "dft", "energy_above_hull_meV_per_atom": 42, "magnetic_order": "none"}, "notes_on_the_results": {"notes": ["If it's really a metal, free electrons largely hide the infrared lines.", "A separate calculation of its harmonic spectrum, by frozen waves, found no imaginary mode at its own wavevectors."]}, "run_times": {"this_property": ["r²SCAN relaxation in a fixed cell, 7 runs (7 atoms, 972 k-points): from 9 s (4 steps) to 24 s (2 steps) on 16 vCPUs, summing to 2.1 min.", "r²SCAN DFPT Γ-point phonons with their ground state, 3 runs (7 atoms, 972 k-points): 14 to 16 min each on 16 vCPUs (Intel Xeon), summing to 46 min.", "Together these used 13 vCPU-hours."]}}